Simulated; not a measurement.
{"formula": "Au4BiSb", "space_group": "Amm2", "property": "optical response and colour of a metal", "method": {"name": "r²SCAN", "program": "dft", "known_error": "In our tests on 21 metals, its reflectance near 633 nm missed the measured one by 4 percentage points in the median, but by 19 to 28 in copper, TiN and AuAl₂, and in an earlier test by 38 in VN."}, "notes": ["The spectrum is that of independent particles, without local fields or spin–orbit coupling. The free electrons' damping isn't calculated, but taken as 0.1 eV. The transitions between bands are smeared by 0.1 eV, and their lifetimes, which would smooth peaks and dips, are left out.", "A reflectance is a flat surface's at normal incidence, and the colour is that of its mirror reflection in daylight. They and ε are means over polarisations. The film is free-standing and has that mean ε, and the sunlight is AM1.5G. The sphere is far smaller than the wavelength, and a value for a range is a mean over photon energy.", "r²SCAN puts the filled d bands of Au too high, so any transitions from them begin too low, in a true metal by some tenths of an eV.", "The lowest plasmon is taken as the first energy at which ε₁ rises through zero with an ε₂ under 2, or under 5 if that zero is sharp. The strongest peak of energy loss can lie far higher. Over 8 eV ε₁ often grazes zero, so the plasmon can be many eV wide, and another zero could have counted. Its energy hasn't been tested against measurement."], "values": {"unscreened_plasma_energy_of_free_electrons_eV": 5.25, "least_unscreened_plasma_energy_over_polarisations_eV": 4.64, "polarisation_of_plasmon_and_onset": "along a", "lowest_plasmon_eV": 10.76, "interband_onset_eV": null, "reflectance_percent": {"450 nm": 61, "550 nm": 61, "633 nm": 63, "650 nm": 63}, "permittivity_at_633_nm": {"ε1": -10, "ε2": 24}, "interband_ε2": {"0.5 eV": 59, "0.75 eV": 56, "1 eV": 46, "1.25 eV": 36, "1.5 eV": 27, "2 eV": 22, "3 eV": 13, "5 eV": 5.6}, "plasmonic_quality_−ε1/ε2_at_633_nm": 0.42, "colour_CIELAB": {"L*": 82, "a*": 2, "b*": 0, "C*": 2}, "sunlight_absorbed_by_an_opaque_piece_percent": 34, "daylight_through_a_10_nm_film_percent": 23, "width_of_hyperbolic_range_eV": 0.0, "absorption_of_a_small_sphere_in_water_um2_per_um3": {"400 to 700 nm": 14, "700 to 1350 nm": 4.2}, "mean_interband_ε2_from_800_to_2500_nm": 44}, "structure": {"cell": {"a": 6.862, "b": 7.24, "c": 5.572}, "sites": [["Au", "8f", 0.2672, 0.1958, 0], ["Bi", "2a", 0, 0, 0.3305], ["Sb", "2b", 0.5, 0, 0.662]], "relaxed_in": "r²SCAN", "starting_structure": "a calculated one from the Alexandria database"}, "ground_state": {"method": "r²SCAN", "program": "dft", "energy_above_hull_meV_per_atom": 92, "magnetic_order": "none"}, "notes_on_the_results": {"notes": ["The free electrons' plasma energy is 5.25 eV (5.6 along a, 5.5 along b and 4.6 along c). The plasmon is given for light polarised along a, where the crystal conducts best. With the transitions between bands, the lowest plasmon lies at 10.76 eV, where that polarisation's ε₁ rises through zero and ε₂, with the free electrons' part, is 1.3.", "For light polarised along a, the ε₂ of the transitions between bands is already over 1 at 0.3 eV, the lowest energy that is looked at, so no onset is given. A clear window, in which it stays under 1 just above the plasmon, is looked for only where the plasmon lies under 5 eV.", "At 633 nm, by axis, ε is −13 + 25i along a, −16 + 33i along b and −1.7 + 14i along c. Depending on the polarisation, it reflects 68% along a, 71% along b and 50% along c, a contrast of 20 points by the unrounded values.", "The absorption of a small sphere of it in water has no strong, clear peak between 0.5 and 5 eV, but rises to 91 μm² per μm³ by 5 eV. The sphere's plasmon needs ε₁ near −3.5 and a small ε₂.", "From 2.06 eV to 2.66 eV, ε₁ is negative for one polarisation and positive for another, and that is the widest of several such stretches. But to count as hyperbolic it has to be larger in size than ε₂ in both, and no such range is 0.05 eV wide. Within that stretch it comes nearest at 2.32 eV, where ε is −10 + 16i along a, −12 + 17i along b and 4.3 + 16i along c."]}, "run_times": {"this_property": ["r²SCAN single point with independent-particle optics (6 atoms, 500 k-points, 95 bands, k·p interpolation between the k-points): 2.9 min on 4 vCPUs (Intel Xeon)."]}}